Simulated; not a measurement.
{"material": "amorphous Be₀.₉Ba₀.₁O₀.₈₆N₀.₁ on monolayer MoSe₂", "family": "amorphous insulators on monolayer channels", "design": {"channel": "MoSe2", "host": "Be", "guest": "Ba", "share": 0.1, "nitrogen": 0.1}, "what": "one periodic stack of amorphous Be₀.₉Ba₀.₁O₀.₈₆N₀.₁ and monolayer MoSe₂, with two interfaces", "formula": "Ba9Be79Mo12H8N8O80Se24", "method": "A stack is periodic, with one perfect trigonal prismatic sheet of 12 formula units between the two faces of a film of the insulator. The film was melted and quenched alone by the learned potential PET-MAD, with every mass set to 25 u, and four hydrogens on each face, which extra anions balance (two H₂O in an oxide). Restraints kept it within 21 Å, the anions apart, and each hydrogen on an anion near its face. That potential, with D3's dispersion, laid the sheet on the film and set the stack's height. Then r²SCAN+rVV10 relaxed its atoms for up to about eight steps at Γ, and r²SCAN at one other k-point lined up the sheet and the film's middle by the potentials at their atoms. The insulator's edges are medians over 6 cells of the glass alone, which PET-MAD quenched and r²SCAN relaxed. They are from PBE0 with 1/ε∞ of exact exchange, in one snapshot of PET-MAD's zero-point and 300 K vibrations. The sheet is cut from the 2H crystal, as r²SCAN+rVV10 relaxes that. Its edges are the free sheet's in HSE06, each moved as spin–orbit coupling moves r²SCAN's. The code is our DFT code, but for the crystal, the spin–orbit shifts and the glass's ε∞, which are VASP's.", "check_against_measurements": {"summary": "This method failed its check, against 20 barriers for holes by photoemission on MoS₂ and WS₂ of one or more layers. A change of insulator was 1.31 eV off (root mean square), where 0.5 was allowed and predicting no change gives 1.28. The values were 1.0 eV off, and the worst, one each of TiO₂ and ZnO, 2.5 eV. Three changes of channel on silica were 0.95 eV off, against 0.57. Six conduction edges by internal photoemission were from 0.4 eV too low to 1.4 eV too high. These figures are from before hydrogen was tethered to the anions in the melt. The channel's gap, which the barrier for electrons subtracts, is unchecked, as are the density, the permittivity and the bonds.", "properties": {}}, "caveats": ["The barriers rest on the dipoles of the film's faces, which the potential and the assumed amount of hydrogen set, and the standard errors leave that out. The potential feels no long-range field, and nothing keeps a film unpolarised. So a stack's barriers are for the film's middle, between faces whose own can differ by 2 eV. An insulator that is grown on a sheet may meet it quite differently, and its screening of the sheet's gap isn't included.", "A stack has a gap if r²SCAN gives it over 0.3 eV at its one k-point. The others are averaged in, and the mean is unsound if they are the majority.", "By our own rule, a cell is partly crystallised if its cations' strongest Bragg peak is over half a perfect crystal's. Glassy ones have 0.15 to 0.4 of it, and some lie between.", "The hybrid's gaps of these glasses can miss those of real films by about 2 eV either way. Silica's is 9.9 eV against a measured 8.9 (Afanas'ev and Stesmans, 2000).", "The quick quench leaves defects in some films, such as molecules of water, or silicon with under four anions."], "this_stack": {"electron_barrier_ev": 3.802, "hole_barrier_ev": 1.059, "r2scan_gap_at_one_k_point_ev": 0.108}, "mean_of_all_stacks": {"electron_barrier_ev": 3.432, "hole_barrier_ev": 1.429, "percent_with_a_gap": 93.75}, "partly_crystallised": false, "strongest_bragg_peak_of_the_cations": 0.161, "closest_pair_across_without_hydrogen": {"atoms": "Se–O", "angstrom": 3.0}, "hydrogens_on_no_anion": 0, "oxygens_with_two_or_more_hydrogens": 1, "quench_ps": 14.7, "structure_from_learned_potential": {"lattice_angstrom": [[11.46, 0.0, 0.0], [-5.73, 9.924, 0.0], [0.0, 0.0, 25.2]], "sites_fractional": [["Mo", 0.1606, 0.686, 0.0743], ["Se", 0.8251, 0.3524, 0.0117], ["Se", 0.8283, 0.3519, 0.1413], ["Mo", 0.3283, 0.0185, 0.0754], ["Se", 0.9932, 0.685, 0.0092], ["Se", 0.9951, 0.6857, 0.1407], ["Mo", 0.1599, 0.184, 0.075], ["Se", 0.8294, 0.8531, 0.0095], ["Se", 0.8288, 0.8524, 0.1408], ["Mo", 0.3268, 0.518, 0.0744], ["Se", 0.9938, 0.1845, 0.009], ["Se", 0.9946, 0.1856, 0.1411], ["Mo", 0.4943, 0.8532, 0.0749], ["Se", 0.1603, 0.5181, 0.0086], ["Se", 0.1577, 0.5183, 0.1391], ["Mo", 0.4946, 0.351, 0.0753], ["Se", 0.1616, 0.0181, 0.0095], ["Se", 0.1609, 0.0184, 0.1408], ["Mo", 0.6634, 0.6862, 0.0746], ["Se", 0.3277, 0.3511, 0.0093], ["Se", 0.3269, 0.3503, 0.1398], ["Mo", 0.8288, 0.019, 0.0754], ["Se", 0.4949, 0.686, 0.0099], ["Se", 0.497, 0.6871, 0.1387], ["Mo", 0.6593, 0.1843, 0.0762], ["Se", 0.3282, 0.8525, 0.0087], ["Se", 0.3269, 0.8506, 0.1407], ["Mo", 0.8277, 0.5199, 0.0758], ["Se", 0.4947, 0.1848, 0.0097], ["Se", 0.4936, 0.1846, 0.1415], ["Mo", 0.995, 0.8519, 0.0753], ["Se", 0.6609, 0.5182, 0.0093], ["Se", 0.6606, 0.519, 0.1411], ["Mo", 0.9935, 0.3505, 0.0749], ["Se", 0.6614, 0.0196, 0.0099], ["Se", 0.6613, 0.018, 0.1411], ["Be", 0.0052, 0.7552, 0.7803], ["Be", 0.4055, 0.934, 0.3533], ["O", 0.5632, 0.6979, 0.5314], ["Be", 0.0217, 0.5207, 0.5264], ["Ba", 0.4765, 0.4439, 0.2842], ["O", 0.5073, 0.0497, 0.4719], ["O", 0.7026, 0.9485, 0.4978], ["O", 0.2596, 0.9442, 0.6083], ["O", 0.9889, 0.8345, 0.6419], ["Be", 0.8007, 0.2649, 0.8396], ["Be", 0.7344, 0.5636, 0.7614], ["O", 0.7479, 0.7958, 0.7963], ["Be", 0.8374, 0.6125, 0.5003], ["Be", 0.1003, 0.3215, 0.7007], ["O", 0.5664, 0.1628, 0.7501], ["O", 0.0273, 0.0046, 0.8793], ["Be", 0.0837, 0.4541, 0.6244], ["Ba", 0.1991, 0.1113, 0.3655], ["Be", 0.6697, 0.8613, 0.8829], ["Be", 0.6531, 0.3164, 0.7737], ["O", 0.4961, 0.1071, 0.657], ["Be", 0.2122, 0.5003, 0.2758], ["O", 0.0254, 0.1726, 0.3336], ["Be", 0.8001, 0.3426, 0.5444], ["Be", 0.8699, 0.1082, 0.3387], ["O", 0.0484, 0.8686, 0.3956], ["Be", 0.4224, 0.8274, 0.8344], ["O", 0.3656, 0.33, 0.8355], ["Be", 0.3512, 0.4352, 0.4679], ["O", 0.376, 0.1497, 0.5274], ["Be", 0.8999, 0.509, 0.8083], ["Be", 0.1371, 0.6614, 0.3204], ["Be", 0.4364, 0.1325, 0.4765], ["O", 0.6749, 0.6923, 0.2703], ["O", 0.7713, 0.5265, 0.4445], ["N", 0.1374, 0.628, 0.4875], ["O", 0.7177, 0.2819, 0.4947], ["O", 0.1484, 0.79, 0.7979], ["N", 0.062, 0.4276, 0.5606], ["O", 0.8425, 0.9343, 0.69], ["O", 0.1972, 0.5228, 0.4078], ["Be", 0.15, 0.8164, 0.3919], ["O", 0.6752, 0.742, 0.9002], ["Be", 0.4123, 0.6052, 0.555], ["O", 0.7903, 0.0109, 0.8838], ["Be", 0.2885, 0.8593, 0.7628], ["N", 0.4133, 0.7763, 0.461], ["N", 0.6856, 0.2035, 0.3929], ["Be", 0.5702, 0.6509, 0.3888], ["O", 0.6094, 0.5465, 0.8514], ["O", 0.2651, 0.8798, 0.5058], ["O", 0.8461, 0.8825, 0.5673], ["O", 0.3076, 0.7277, 0.7441], ["Be", 0.2812, 0.6127, 0.4555], ["Ba", 0.2165, 0.0774, 0.802], ["Be", 0.6451, 0.619, 0.6742], ["Be", 0.433, 0.1112, 0.288], ["Be", 0.907, 0.3231, 0.2911], ["Be", 0.2859, 0.57, 0.879], ["O", 0.3941, 0.9671, 0.2961], ["O", 0.6384, 0.7716, 0.4289], ["O", 0.0188, 0.1796, 0.7332], ["O", 0.4478, 0.6546, 0.3662], ["O", 0.2648, 0.2842, 0.4494], ["O", 0.2944, 0.6982, 0.8564], ["O", 0.7956, 0.1683, 0.2998], ["Be", 0.0827, 0.561, 0.4218], ["O", 0.7747, 0.0293, 0.7767], ["O", 0.5565, 0.2281, 0.317], ["Be", 0.1674, 0.6759, 0.8229], ["O", 0.9935, 0.3152, 0.6548], ["Ba", 0.5584, 0.986, 0.5722], ["Be", 0.2982, 0.7076, 0.6242], ["Be", 0.208, 0.5462, 0.5374], ["Be", 0.44, 0.8078, 0.7096], ["O", 0.453, 0.2157, 0.4218], ["O", 0.8905, 0.3066, 0.8962], ["Be", 0.5548, 0.2181, 0.3792], ["O", 0.0439, 0.5316, 0.8178], ["Be", 0.2652, 0.9958, 0.5465], ["Be", 0.7038, 0.2316, 0.3234], ["O", 0.0675, 0.7037, 0.2785], ["Be", 0.3104, 0.4034, 0.8671], ["O", 0.1423, 0.4475, 0.7397], ["Be", 0.059, 0.9098, 0.6933], ["O", 0.3939, 0.4756, 0.588], ["Be", 0.1075, 0.31, 0.3104], ["O", 0.3745, 0.2273, 0.713], ["Be", 0.7711, 0.9286, 0.4397], ["O", 0.9286, 0.4247, 0.4277], ["Be", 0.5719, 0.7999, 0.484], ["N", 0.3275, 0.6862, 0.5659], ["Be", 0.4904, 0.7872, 0.4033], ["O", 0.2469, 0.6292, 0.3095], ["O", 0.8759, 0.4982, 0.5286], ["O", 0.4104, 0.943, 0.8075], ["O", 0.1208, 0.0661, 0.6821], ["O", 0.5765, 0.8623, 0.8374], ["Ba", 0.013, 0.2485, 0.4433], ["Be", 0.2437, 0.2068, 0.6882], ["O", 0.5849, 0.8538, 0.7268], ["O", 0.1098, 0.9753, 0.5515], ["O", 0.0873, 0.6667, 0.3775], ["Be", 0.3487, 0.9501, 0.657], ["Ba", 0.8567, 0.6486, 0.336], ["Be", 0.7079, 0.7317, 0.566], ["Be", 0.8283, 0.3494, 0.3834], ["Be", 0.986, 0.0585, 0.699], ["N", 0.5982, 0.4154, 0.7658], ["Be", 0.5498, 0.6001, 0.8926], ["Ba", 0.1849, 0.2295, 0.5621], ["O", 0.3352, 0.1617, 0.2684], ["Be", 0.71, 0.6986, 0.8431], ["Be", 0.5175, 0.4206, 0.8186], ["Be", 0.2095, 0.5905, 0.7156], ["Ba", 0.4981, 0.8026, 0.2722], ["Be", 0.4113, 0.3095, 0.4497], ["O", 0.7858, 0.3649, 0.8036], ["Be", 0.8384, 0.9926, 0.5287], ["Be", 0.6732, 0.0473, 0.3829], ["Be", 0.8468, 0.8374, 0.6333], ["Be", 0.9779, 0.8574, 0.4472], ["Be", 0.3748, 0.4449, 0.6466], ["Be", 0.7064, 0.0258, 0.833], ["O", 0.2356, 0.3301, 0.6687], ["Be", 0.6539, 0.8551, 0.7816], ["O", 0.2991, 0.5123, 0.4983], ["O", 0.3042, 0.9124, 0.3983], ["Ba", 0.5627, 0.3803, 0.5786], ["O", 0.4008, 0.5448, 0.8959], ["Be", 0.0231, 0.3409, 0.8671], ["Be", 0.3834, 0.9059, 0.4526], ["Be", 0.8401, 0.2296, 0.6478], ["O", 0.7312, 0.1093, 0.6801], ["Be", 0.1183, 0.758, 0.4961], ["O", 0.0535, 0.382, 0.2737], ["Be", 0.6079, 0.1228, 0.6947], ["O", 0.2542, 0.4129, 0.3237], ["Be", 0.0552, 0.4204, 0.7871], ["Be", 0.5949, 0.5959, 0.5026], ["Be", 0.7306, 0.9808, 0.7106], ["O", 0.9929, 0.8647, 0.7491], ["O", 0.8369, 0.3898, 0.3241], ["O", 0.7247, 0.6215, 0.5311], ["O", 0.3334, 0.5434, 0.2349], ["O", 0.6138, 0.549, 0.373], ["O", 0.4006, 0.8408, 0.6547], ["O", 0.1751, 0.4137, 0.8708], ["Be", 0.6307, 0.5019, 0.4282], ["O", 0.9791, 0.7604, 0.4937], ["Be", 0.1109, 0.9094, 0.6055], ["O", 0.7465, 0.6616, 0.7184], ["Be", 0.4205, 0.118, 0.7099], ["N", 0.8041, 0.0384, 0.3932], ["O", 0.5078, 0.4781, 0.676], ["Be", 0.818, 0.4277, 0.4662], ["O", 0.5308, 0.921, 0.3688], ["O", 0.7989, 0.26, 0.5917], ["Be", 0.9144, 0.1565, 0.7745], ["O", 0.1844, 0.5845, 0.6552], ["Be", 0.287, 0.553, 0.3566], ["O", 0.8744, 0.6224, 0.7933], ["O", 0.9533, 0.2752, 0.8124], ["Be", 0.3031, 0.7533, 0.513], ["O", 0.932, 0.147, 0.544], ["O", 0.922, 0.9426, 0.472], ["N", 0.5058, 0.4613, 0.4701], ["Be", 0.83, 0.8082, 0.7413], ["Be", 0.9636, 0.892, 0.5284], ["O", 0.2991, 0.9645, 0.7178], ["Be", 0.5438, 0.0744, 0.8016], ["Be", 0.4926, 0.3766, 0.7201], ["Be", 0.647, 0.1665, 0.4548], ["O", 0.662, 0.1291, 0.8411], ["Be", 0.9442, 0.273, 0.5698], ["O", 0.6991, 0.7064, 0.6262], ["H", 0.7189, 0.7271, 0.2368], ["H", 0.3152, 0.5149, 0.1986], ["H", 0.2712, 0.106, 0.2418], ["H", 0.1052, 0.7202, 0.2436], ["H", 0.8748, 0.3415, 0.9284], ["H", 0.8045, 0.0757, 0.9112], ["H", 0.94, 0.0014, 0.8776], ["H", 0.0348, 0.9824, 0.9156]]}, "structure_after_r2scan": {"lattice_angstrom": [[11.46, 0.0, 0.0], [-5.73, 9.924, 0.0], [0.0, 0.0, 25.2]], "sites_fractional": [["Mo", 0.1509, 0.6993, 0.0734], ["Se", 0.8165, 0.3675, 0.01], ["Se", 0.8183, 0.3665, 0.1402], ["Mo", 0.3188, 0.0328, 0.0739], ["Se", 0.9839, 0.6993, 0.0078], ["Se", 0.985, 0.6994, 0.1402], ["Mo", 0.1496, 0.1977, 0.0736], ["Se", 0.8198, 0.8675, 0.0081], ["Se", 0.8179, 0.8658, 0.1399], ["Mo", 0.3175, 0.5325, 0.073], ["Se", 0.9843, 0.1989, 0.0078], ["Se", 0.9849, 0.1998, 0.1402], ["Mo", 0.4848, 0.8673, 0.0735], ["Se", 0.1508, 0.5327, 0.0072], ["Se", 0.15, 0.5328, 0.1389], ["Mo", 0.4854, 0.3651, 0.0731], ["Se", 0.1513, 0.0316, 0.0082], ["Se", 0.1513, 0.0322, 0.1399], ["Mo", 0.6524, 0.7002, 0.0731], ["Se", 0.3169, 0.3643, 0.0075], ["Se", 0.3177, 0.3627, 0.1379], ["Mo", 0.8185, 0.0332, 0.0742], ["Se", 0.485, 0.7009, 0.0077], ["Se", 0.4865, 0.701, 0.1379], ["Mo", 0.6503, 0.1988, 0.0744], ["Se", 0.3177, 0.8662, 0.0075], ["Se", 0.3176, 0.8653, 0.1399], ["Mo", 0.8177, 0.5343, 0.0744], ["Se", 0.485, 0.1984, 0.0075], ["Se", 0.485, 0.1996, 0.14], ["Mo", 0.9846, 0.8654, 0.0742], ["Se", 0.6515, 0.5331, 0.0073], ["Se", 0.6499, 0.5327, 0.1396], ["Mo", 0.9849, 0.3657, 0.0738], ["Se", 0.6519, 0.0338, 0.0081], ["Se", 0.6512, 0.0325, 0.1402], ["Be", 0.0082, 0.7517, 0.7802], ["Be", 0.405, 0.9288, 0.352], ["O", 0.5647, 0.6958, 0.5311], ["Be", 0.0216, 0.5148, 0.5282], ["Ba", 0.477, 0.4391, 0.2865], ["O", 0.5065, 0.0441, 0.4709], ["O", 0.7046, 0.9463, 0.4951], ["O", 0.2612, 0.9391, 0.6083], ["O", 0.9891, 0.8307, 0.6412], ["Be", 0.8028, 0.2614, 0.8393], ["Be", 0.7369, 0.561, 0.7612], ["O", 0.7512, 0.7915, 0.7975], ["Be", 0.837, 0.6072, 0.502], ["Be", 0.1037, 0.3191, 0.7028], ["O", 0.5693, 0.16, 0.7501], ["O", 0.0401, 0.0431, 0.8782], ["Be", 0.0852, 0.4484, 0.6264], ["Ba", 0.1995, 0.1034, 0.3662], ["Be", 0.6705, 0.8579, 0.8838], ["Be", 0.6552, 0.3131, 0.7738], ["O", 0.4994, 0.1041, 0.6566], ["Be", 0.2133, 0.4997, 0.2763], ["O", 0.0265, 0.1683, 0.3317], ["Be", 0.7976, 0.3347, 0.5452], ["Be", 0.8706, 0.1027, 0.3351], ["O", 0.0466, 0.8618, 0.3963], ["Be", 0.424, 0.8228, 0.8339], ["O", 0.3687, 0.3284, 0.8358], ["Be", 0.3505, 0.4306, 0.468], ["O", 0.3769, 0.146, 0.527], ["Be", 0.902, 0.5064, 0.8087], ["Be", 0.1432, 0.6656, 0.3224], ["Be", 0.4369, 0.1278, 0.4762], ["O", 0.6751, 0.6836, 0.2681], ["O", 0.7723, 0.5221, 0.4454], ["N", 0.1374, 0.6219, 0.4887], ["O", 0.7143, 0.2757, 0.4953], ["O", 0.1508, 0.7862, 0.7983], ["N", 0.0645, 0.4222, 0.5622], ["O", 0.8468, 0.9334, 0.6906], ["O", 0.1968, 0.5168, 0.4081], ["Be", 0.1482, 0.8101, 0.392], ["O", 0.6768, 0.7388, 0.9014], ["Be", 0.4131, 0.6019, 0.5548], ["O", 0.7884, 0.0091, 0.8863], ["Be", 0.2915, 0.8558, 0.7628], ["N", 0.4127, 0.7713, 0.4608], ["N", 0.6873, 0.197, 0.3923], ["Be", 0.5701, 0.6443, 0.389], ["O", 0.6144, 0.5424, 0.8529], ["O", 0.2642, 0.8751, 0.5047], ["O", 0.8467, 0.8791, 0.5666], ["O", 0.3128, 0.7242, 0.7455], ["Be", 0.281, 0.6072, 0.4561], ["Ba", 0.22, 0.077, 0.7996], ["Be", 0.6445, 0.6195, 0.6749], ["Be", 0.4366, 0.1094, 0.2876], ["Be", 0.9094, 0.3206, 0.2903], ["Be", 0.2879, 0.5667, 0.8797], ["O", 0.3998, 0.965, 0.2943], ["O", 0.6368, 0.767, 0.4279], ["O", 0.026, 0.1762, 0.736], ["O", 0.4482, 0.6476, 0.3655], ["O", 0.2648, 0.2794, 0.4487], ["O", 0.2961, 0.6953, 0.8575], ["O", 0.7974, 0.1661, 0.2974], ["Be", 0.0815, 0.5541, 0.4229], ["O", 0.7786, 0.0261, 0.7783], ["O", 0.5602, 0.2267, 0.3166], ["Be", 0.169, 0.6729, 0.8242], ["O", 0.9949, 0.3132, 0.6586], ["Ba", 0.5576, 0.9745, 0.5724], ["Be", 0.3006, 0.7029, 0.6251], ["Be", 0.209, 0.5422, 0.5383], ["Be", 0.4437, 0.8031, 0.7102], ["O", 0.4543, 0.2123, 0.421], ["O", 0.8897, 0.3016, 0.898], ["Be", 0.5562, 0.2138, 0.3789], ["O", 0.0452, 0.5282, 0.8198], ["Be", 0.266, 0.9908, 0.5459], ["Be", 0.7071, 0.2281, 0.3232], ["O", 0.0884, 0.7318, 0.2831], ["Be", 0.3126, 0.4006, 0.8675], ["O", 0.148, 0.4448, 0.7426], ["Be", 0.058, 0.9052, 0.6926], ["O", 0.3966, 0.4731, 0.5881], ["Be", 0.1088, 0.3057, 0.3084], ["O", 0.3778, 0.225, 0.712], ["Be", 0.7673, 0.9219, 0.4378], ["O", 0.928, 0.4181, 0.4289], ["Be", 0.5723, 0.7958, 0.4834], ["N", 0.3295, 0.6844, 0.5662], ["Be", 0.4897, 0.7805, 0.4034], ["O", 0.2488, 0.6284, 0.3104], ["O", 0.8749, 0.4909, 0.5297], ["O", 0.4128, 0.9396, 0.8079], ["O", 0.1234, 0.0622, 0.6825], ["O", 0.5786, 0.8583, 0.8378], ["Ba", 0.0125, 0.2407, 0.4403], ["Be", 0.2458, 0.204, 0.6877], ["O", 0.5891, 0.8493, 0.7274], ["O", 0.1114, 0.9722, 0.5514], ["O", 0.0851, 0.6591, 0.3788], ["Be", 0.3502, 0.9448, 0.657], ["Ba", 0.8595, 0.6445, 0.3365], ["Be", 0.7075, 0.7286, 0.5665], ["Be", 0.8293, 0.3458, 0.3839], ["Be", 0.9902, 0.0567, 0.7002], ["N", 0.6006, 0.4128, 0.7658], ["Be", 0.5527, 0.5963, 0.8928], ["Ba", 0.1879, 0.2286, 0.5613], ["O", 0.3378, 0.1594, 0.2683], ["Be", 0.7133, 0.6947, 0.8442], ["Be", 0.5209, 0.4182, 0.8189], ["Be", 0.215, 0.5865, 0.7171], ["Ba", 0.5047, 0.798, 0.2744], ["Be", 0.4117, 0.3054, 0.4491], ["O", 0.7884, 0.3622, 0.8039], ["Be", 0.8417, 0.9882, 0.5253], ["Be", 0.6711, 0.0399, 0.3816], ["Be", 0.8478, 0.8362, 0.6332], ["Be", 0.9764, 0.8516, 0.4479], ["Be", 0.3759, 0.4441, 0.647], ["Be", 0.7071, 0.0221, 0.8333], ["O", 0.2371, 0.3272, 0.6689], ["Be", 0.658, 0.8511, 0.7822], ["O", 0.2995, 0.5079, 0.4987], ["O", 0.303, 0.9076, 0.3965], ["Ba", 0.5624, 0.3748, 0.5795], ["O", 0.4038, 0.5426, 0.8964], ["Be", 0.0239, 0.3354, 0.8691], ["Be", 0.3826, 0.9009, 0.4516], ["Be", 0.8437, 0.2248, 0.6481], ["O", 0.7336, 0.1044, 0.6806], ["Be", 0.1172, 0.752, 0.497], ["O", 0.0555, 0.38, 0.272], ["Be", 0.6111, 0.1198, 0.6941], ["O", 0.2543, 0.4102, 0.3226], ["Be", 0.0591, 0.4177, 0.7893], ["Be", 0.5945, 0.5907, 0.5038], ["Be", 0.7342, 0.9777, 0.711], ["O", 0.9956, 0.8608, 0.7491], ["O", 0.8404, 0.3869, 0.3244], ["O", 0.7234, 0.6152, 0.5331], ["O", 0.3335, 0.5469, 0.2342], ["O", 0.6158, 0.5436, 0.3733], ["O", 0.4034, 0.8365, 0.6557], ["O", 0.1763, 0.4099, 0.8731], ["Be", 0.6321, 0.497, 0.4288], ["O", 0.9775, 0.7552, 0.495], ["Be", 0.1131, 0.9066, 0.6053], ["O", 0.7492, 0.6586, 0.718], ["Be", 0.4238, 0.1156, 0.709], ["N", 0.8009, 0.0254, 0.3884], ["O", 0.5081, 0.4792, 0.6774], ["Be", 0.8181, 0.4225, 0.4673], ["O", 0.5287, 0.9141, 0.3686], ["O", 0.8022, 0.2514, 0.5913], ["Be", 0.9189, 0.1527, 0.7761], ["O", 0.1893, 0.5793, 0.6567], ["Be", 0.2868, 0.5487, 0.3572], ["O", 0.8768, 0.6196, 0.7936], ["O", 0.955, 0.2714, 0.8141], ["Be", 0.3031, 0.749, 0.5131], ["O", 0.9359, 0.1434, 0.5405], ["O", 0.9226, 0.9394, 0.4716], ["N", 0.5059, 0.4578, 0.4699], ["Be", 0.8329, 0.8038, 0.742], ["Be", 0.9651, 0.8877, 0.5291], ["O", 0.3032, 0.9617, 0.718], ["Be", 0.5451, 0.0713, 0.8013], ["Be", 0.4934, 0.3755, 0.7203], ["Be", 0.6464, 0.1608, 0.4548], ["O", 0.6632, 0.1259, 0.8411], ["Be", 0.9438, 0.2664, 0.5668], ["O", 0.6967, 0.71, 0.6273], ["H", 0.725, 0.7242, 0.2361], ["H", 0.31, 0.5028, 0.2004], ["H", 0.2689, 0.0991, 0.2441], ["H", 0.1496, 0.7774, 0.2543], ["H", 0.8767, 0.3499, 0.9264], ["H", 0.7967, 0.0761, 0.9116], ["H", 0.9458, 0.0225, 0.8794], ["H", 0.0617, 0.033, 0.9143]]}, "definitions": "The barrier for holes is the channel's valence edge less the insulator's, and that for electrons is the insulator's conduction edge less the channel's. By our own rule, the glass's valence edge passes over one filled level for every 20 anions, which in oxides usually puts it 0.2 to 0.7 eV under the highest, and with nitrogen can put it further. Its conduction edge passes over up to as many empty levels that are spread over fewer than ten atoms.", "run_times": ["r²SCAN and HSE06 on the channel in our DFT code, 2 runs (3 to 12 atoms): 10 to 58 s each on 16 vCPUs (AMD EPYC).", "melt, quench and vibrations of the glass with PET-MAD, 6 runs (143 atoms): 3,518 to 4,256 s each on 4 vCPUs (AMD EPYC).", "r²SCAN relaxation of the glass in our DFT code, 6 runs (143 atoms): 93 to 557 s each on 16 vCPUs (AMD EPYC, Intel Xeon).", "levels of the glass in our DFT code, once with HSE06 and twice with dielectric-dependent PBE0, 6 runs (143 atoms): 152 to 284 s each on 16 vCPUs (AMD EPYC, Intel Xeon).", "melt and quench of the film with PET-MAD, 16 runs (184 atoms): 2,862 to 7,077 s each on 4 vCPUs (AMD EPYC).", "relaxation of the sheet on the film with PET-MAD and D3, 16 runs (220 atoms): 398 to 995 s each on 4 vCPUs (AMD EPYC, Intel Xeon).", "r²SCAN+rVV10 relaxation of the stack in our DFT code, 16 runs (220 atoms): 69 to 180 s each on 16 vCPUs (AMD EPYC, Intel Xeon)."]}